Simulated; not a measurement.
{"formula": "Lu3Al5O12", "space_group": "Ia-3d", "property": "point defect", "of": {"defect": "Mg on Al's site", "site": ["Al", "16a", 0, 0, 0]}, "method": {"name": "r²SCAN supercell at one k-point, searched from several starting structures in PBEsol, corrected for its size, and set against HSE06's band edges", "program": "VASP 6.6.1, with our DFT code for the band edges and the permittivity, and pydefect 0.10.1 for the correction", "known_error": "Twenty-four acceptors' levels were 0.26 eV from measured ones on average, and mostly too deep; formation energies were 0.5 eV off for Schottky and Frenkel pairs, nearly all in halides, and a like calculation of neutral oxygen vacancies was 0.8 eV off."}, "notes": ["Only the nearest neighbours are listed, so longer bonds may be left out.", "The remaining notes are on the crystal's structure and ground state.", "The gap in r²SCAN is typically 20 to 30% too narrow, by our tests."], "caution": "Some of these results are doubtful; see the notes after them.", "structure": {"cell": {"a": 11.898}, "sites": [["Lu", "24c", 0.125, 0, 0.25], ["Al", "16a", 0, 0, 0], ["Al", "24d", 0.375, 0, 0.25], ["O", "96h", 0.0298, 0.0522, 0.6495]], "relaxed_in": "r²SCAN", "starting_structure": "a calculated one from the Materials Project"}, "values": {"stable_charges": null, "transition_levels": null, "formation_energy_with_fermi_level_at_valence_band_top_eV": null, "formation_energy_with_fermi_level_in_mid_gap_eV": null}, "ground_state": {"method": "r²SCAN", "program": "our DFT code", "energy_above_hull_meV_per_atom": 0, "magnetic_order": "none"}, "notes_on_the_results": {"notes": ["Charges from +1 to −1 were calculated, in a supercell of 80 atoms whose images lie 10.3 Å apart. There, at one mean-value k-point, away from Γ, VASP relaxed ten defect structures with PBEsol, and then, with r²SCAN, the best at each charge that the defect held. A relaxation stops, often at its first step in the second functional, once it is predicted to gain under 4 meV more in the first or 8 meV in the second, and that gain is counted. One that runs out of steps may have up to 50 meV left. The size correction (after Kumagai and Oba) uses a static permittivity of 11.7. Of two sites it is on the one that is lowest at a charge of −1, by 0.31 eV in PBEsol. Its other charges were started only there, and on another site its levels may differ.", "The band edges are HSE06's, by our DFT code, 6.6 eV apart. Aligned by the mean electrostatic potential, HSE06's valence-band top lies 1.00 eV below r²SCAN's, and its conduction-band bottom 0.35 eV above r²SCAN's, whose gap is 5.29 eV with the supercell's settings. Unless it is said below, a deep level stays put while those edges move, so its depth changes by that edge's shift.", "The defect's levels aren't settled, since r²SCAN puts Lu's 4f levels so high that they make much of the valence-band top, and would take a hole that belongs elsewhere.", "What follows is what came out all the same, and none of it is settled. As the Fermi level rises through the gap, the defect's charge goes from 0 to −1. (0/−1) lies 1.05 eV above the valence-band top and 5.59 eV below the conduction-band bottom: its hole traps itself on a pair of O that were 2.71 Å apart. That comes from the closed shell's own orbital, counted from the band edge, which avoids the self-interaction that spreads such a carrier. This level moves with that edge, so HSE06's shift is no part of its depth.", "At a charge of −1, it has 6 O at 2.04 Å, where Al had 6 O at 1.92 Å. At a charge of 0 the defect has the trapped hole. It is shared by two O, which close from 2.71 to 2.47 Å and hold 52% and 26% of its orbital.", "Formation energy, not settled: −0.15 eV with the Fermi level in mid-gap (2.12 eV at the valence-band top and −3.47 eV at the conduction-band bottom), under the conditions of growth that favour the defect most, with chemical potentials, counted from the elements at 0 K, of −4.85 eV for Mg and −6.78 eV for Al, in equilibrium with O₂ gas at 1000 K and 1 bar, solid Lu₂O₃ from the Materials Project and solid MgO from the Materials Project. Where the energy is below zero, the defect would form until it had moved the Fermi level.", "At a charge of 0 the defect can capture an electron from the conduction-band bottom, which frees 5.59 eV. Its luminescence isn't settled, since its levels aren't, so these numbers are only for information. The atoms then move, by 2.7 amu^½ Å in mass-weighted distance, and give 1.19 eV to phonons, so the emission peaks at 4.40 eV. Of that relaxation, 0.39 eV is the correction for the cell's size, mostly for the ions' polarisation beyond it. The motion and its forces are only those within the cell. By the forces that set off that motion, the phonons' mean energy is 63 meV, and so the Huang–Rhys factor is 19. That makes the band 0.65 eV wide at half its height in the cold, and 0.70 eV at 300 K. The two states' parabolas cross 4.1 eV up, which is the classical barrier to capture without light. Any error in HSE06's gap passes into these energies."]}, "run_times": {"this_property": ["Our DFT code, r²SCAN single point (80 atoms, 3×3×3 k-mesh): 28 s on 4 vCPUs (Intel Xeon 6975P-C).", "Our DFT code, HSE06 single point (80 atoms, 2×2×2 k-mesh): 4.0 min on 16 vCPUs (Intel Xeon).", "Our DFT code, r²SCAN single point with band energies (80 atoms, 3×3×3 k-mesh, bands at 4 k-points): 29 s on 4 vCPUs (AMD EPYC).", "Our DFT code, r²SCAN DFPT Γ-point phonons, permittivity and Born charges with their ground state (80 atoms, 3×3×3 k-mesh, further k-points of its own for the field's response): 3.8 min on 16 vCPUs (AMD EPYC).", "pydefect, finite-size charge corrections, 15 runs: 2 to 4 s each on 4 vCPUs (Intel Xeon), summing to 35 s.", "Its runs, timed or not, include those on the perfect crystal, and any on an element, but not those behind its hull of competing phases."]}}